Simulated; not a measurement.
{"formula": "Rh(SO4)F", "space_group": "P-1", "property": "large polarons", "method": {"name": "r²SCAN, by Fröhlich's model and Feynman's solution of it, from the band masses, the Born charges and the vibrations at Γ", "program": "dft", "known_error": "In our tests on six simple semiconductors and halides, the electrons' coupling lay within 20% of the value that follows from measurements in five (listed by Devreese, arXiv:cond-mat/0004497) and was half of it in CuCl (whose measured phonon we took from memory), and holes, edges of d or f bands and compounds of Pb, Bi or Po weren't tested."}, "notes": ["Masses are in electron masses, at the polar phonons' energy from each band edge, and α is the Fröhlich coupling. The model leaves out short-range forces, which can trap a carrier whatever its α.", "Here k is in the reciprocal vectors of the cell that is given.", "The remaining notes are on the crystal's structure and ground state.", "In our tests on compounds of Rh, Ir, Pd, Pt or Au with oxygen or a halogen, the gap in r²SCAN was typically 30 to 50% narrower than HSE06's, which may itself be too wide."], "caution": "Some of these results are doubtful; see the notes after them.", "structure": {"cell": {"a": 5.039, "b": 5.185, "c": 7.211, "alpha": 68.28, "beta": 69.28, "gamma": 84.33}, "sites": [["Rh", "1a", 0, 0, 0], ["Rh", "1f", 0.5, 0, 0.5], ["S", "2i", 0.0646, 0.3628, 0.2646], ["O", "2i", 0.164, 0.6575, 0.1651], ["O", "2i", 0.1729, 0.2364, 0.4436], ["O", "2i", 0.1791, 0.2238, 0.1077], ["O", "2i", 0.2506, 0.6486, 0.65], ["F", "2i", 0.3774, 0.0716, 0.7692]], "relaxed_in": "r²SCAN", "starting_structure": "a calculated one from the Open Quantum Materials Database"}, "values": {"electron_frohlich_coupling": 2.03, "electron_polaron_binding_meV": 177, "electron_polaron_mass_m_e": 5.2, "hole_frohlich_coupling": null, "hole_polaron_binding_meV": null, "hole_polaron_mass_m_e": null, "mean_longitudinal_polar_phonon_meV": 85}, "ground_state": {"method": "r²SCAN", "program": "dft", "energy_above_hull_meV_per_atom": 0, "magnetic_order": "none"}, "notes_on_the_results": {"notes": ["ε∞ is 4.58 and ε₀ is 6.95, and 1/ε∞ − 1/ε₀, as a mean over directions, is 0.0746. The longitudinal polar modes that screen most lie between 36 and 144 meV. One mean stands for them only roughly.", "Electrons, at the zone-boundary point k = (0.5, 0, 0.5): the conductivity mass is 2.8, and α uses ⟨√m⟩² = 4.1. Summed over the polar modes, α is 2.03, and with a mean phonon of 85 meV the length √(ħ/2mω) is 3.3 Å. The polaron is bound by 177 meV, and its mass is 5.2. With the band's anisotropy, the coupling is taken to add to the polaron's mass as α = 3.02 would in a round band. By direction and band, the masses run from about 1.1 to 24 or more, so one mass stands for them only roughly. So heavy a carrier, with so short a length, may really be a small polaron, which this model doesn't describe.", "Holes, at the zone-boundary point k = (0.5, 0.5, 0.5): the conductivity mass is 2.6, and α uses ⟨√m⟩² = 3.7. Summed over the polar modes, α is 1.90, and with a mean phonon of 85 meV the length √(ħ/2mω) is 3.5 Å. The polaron is bound by 165 meV, and its mass is 3.8. With the band's anisotropy, the coupling is taken to add to the polaron's mass as α = 2.11 would in a round band. By direction and band, the masses run from about 1.8 to 8.6 or more, so one mass stands for them only roughly. So heavy a carrier, with so short a length, may really be a small polaron, which this model doesn't describe. None of these numbers for the holes counts as a value, since in r²SCAN another valley at the zone-boundary point k = (0, 0.5, 0), or a flat stretch of the band, lies within 0.05 eV of their edge, and the model leaves that out."]}, "run_times": {"this_property": ["r²SCAN DFPT Γ-point phonons, permittivity and Born charges with their ground state (14 atoms, 96 k-points, further k-points of its own for the field's response): 71 s on 16 vCPUs (AMD EPYC).", "r²SCAN single point with band energies, 2 runs (14 atoms, 72 k-points, bands at 189 k-points): 8 to 10 s each on 16 vCPUs (AMD EPYC).", "r²SCAN single point with band energies, 4 runs (14 atoms, 72 k-points): from 7 s (bands at 15 k-points) to 14 s (bands at 22 k-points) on 4 vCPUs (AMD EPYC), summing to 43 s.", "Together these used 27 vCPU-minutes."]}}